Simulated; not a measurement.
{"formula": "WNi5Rh6", "space_group": "C2/m", "property": "electric field gradients and quadrupole couplings", "method": {"name": "r²SCAN", "program": "our DFT code", "known_error": "In our tests on 74 crystals, none a known magnet or with a U, 83 quadrupole couplings lay typically 10% from the measured ones, but small ones can be far off, and in four salts with nearly degenerate d orbitals Fe's Mössbauer splittings were mostly 1.6 to 3 times too large."}, "notes": ["The gradients are for atoms at rest. Vzz is the tensor's principal value of largest size. A coupling is the size of eQVzz/h, for the isotope's tabulated quadrupole moment Q (Stone, IAEA, INDC(NDS)-0833, 2021). A site's number counts its element's sites in the structure's order.", "Spin–orbit coupling is left out, which can move the gradients at and beside W. In our tests it moved some heavy elements' by next to nothing, and Bi's in Bi₂Se₃ by over half.", "We haven't compared a gradient at W with measurement, so the known error doesn't cover it.", "The gradients are those of the magnetic state, whose order, uneven filling of the orbitals or slight distortion can give a site a gradient or an asymmetry that the structure's symmetry forbids. Where it makes a site's atoms differ, the largest is given. An NQR line leaves out the hyperfine field of that order, which would split it.", "The remaining notes are on the crystal's structure and ground state.", "r²SCAN can give a metal moments that are too large, or that the real one lacks, and can choose the wrong order."], "caution": "Some of these results are doubtful; see the notes after them.", "values": {"sites": {"W": {"Vzz_1e21_V_per_m2": -1.46, "asymmetry": 0.13}, "Ni1": {"Vzz_1e21_V_per_m2": -1.46, "asymmetry": 0.37, "Vzz_axis": "towards a neighbouring Ni", "isotope": "61Ni", "quadrupole_coupling_size_MHz": 5.73, "highest_NQR_line_MHz": 2.93}, "Ni2": {"Vzz_1e21_V_per_m2": 0.43, "asymmetry": 0.04, "Vzz_axis": "at 40° to its shortest bond (to Rh)", "isotope": "61Ni", "quadrupole_coupling_size_MHz": 1.68, "highest_NQR_line_MHz": 0.843}, "Ni3": {"Vzz_1e21_V_per_m2": 1.18, "asymmetry": 0.92, "Vzz_axis": "along b (towards a neighbouring Ni)", "isotope": "61Ni", "quadrupole_coupling_size_MHz": 4.61, "highest_NQR_line_MHz": 2.61}, "Rh1": {"Vzz_1e21_V_per_m2": 1.91, "asymmetry": 0.43}, "Rh2": {"Vzz_1e21_V_per_m2": 1.82, "asymmetry": 0.71}}}, "structure": {"cell": {"a": 12.848, "b": 5.334, "c": 4.47, "beta": 92.87}, "sites": [["W", "2a", 0, 0, 0], ["Ni", "2b", 0, 0.5, 0], ["Ni", "4i", 0.1651, 0, 0.6586], ["Ni", "4i", 0.3327, 0, 0.3356], ["Rh", "4h", 0, 0.2546, 0.5], ["Rh", "8j", 0.1667, 0.252, 0.1622]], "relaxed_in": "r²SCAN", "starting_structure": "a calculated one from the Alexandria database"}, "ground_state": {"method": "r²SCAN", "program": "our DFT code", "energy_above_hull_meV_per_atom": 79, "magnetic_order": "ferromagnetic"}, "notes_on_the_results": {"notes": ["At Ni2, a coarser mesh of k-points changes the gradient by 11%.", "By Löwdin's projections, Ni1's d orbitals hold 8.74 electrons, and dxy + dx²−y² − (dxz + dyz)/2 − dz² is −0.07, with z along the axis of Vzz; Ni2's d orbitals hold 8.72 electrons, and dxy + dx²−y² − (dxz + dyz)/2 − dz² is +0.01, with z along the axis of Vzz; Ni3's d orbitals hold 8.72 electrons, and dxy + dx²−y² − (dxz + dyz)/2 − dz² is +0.01, with z along the axis of Vzz. These counts move charge from anions to cations, so they compare only between sites with like neighbours, and to about 0.03 electron. A positive imbalance makes Vzz more positive, but uneven p orbitals, which aren't counted, often outweigh it.", "The gradient at Ni1, Ni2 and Ni3 is less sure than the known error says. In our repeats of gradients over 0.3 × 10²¹ V/m² that passed our other checks, our DFT code's and VASP's sizes differed by over a quarter at 17 of 48 sites of Ni and 12 of 44 of Ir, against 4% of all others.", "At W, Rh1 and Rh2, a coarser mesh of k-points may change the gradient by up to a quarter, or by 0.04 × 10²¹ V/m² where it is small.", "Where the asymmetry is near 1, Vzz's sign and axis say little."]}, "run_times": {"this_property": ["Our DFT code, r²SCAN single point with electric field gradients, 2 runs (12 atoms, spin-polarised): 93 s (540 k-points) and 5.2 min (1,152 k-points) on 16 vCPUs (Intel Xeon).", "Our DFT code, r²SCAN single point (12 atoms, 540 k-points, spin-polarised): 83 s on 16 vCPUs (Intel Xeon).", "Together these used 2.2 vCPU-hours."]}}